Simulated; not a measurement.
{"formula": "Ni3Pt4B2", "space_group": "C2/m", "property": "orbital make-up of the electronic states", "method": {"name": "r²SCAN, with Löwdin's projections of the states", "program": "our DFT code", "known_error": "In our tests on 61 crystals, our DFT code and VASP agreed within 0.05 eV on a centre and 1 point on a share nine times in ten, but another choice of orbitals often changes a share by 10 to 60% of itself, and typically moves a centre by 0.1 eV, or by 0.3 for an early metal's d and 0.7 for a metal's p."}, "notes": ["Our DFT code projects the states on free atoms' orbitals, made orthogonal by Löwdin's method, and our own script averages over energy, so counts and shares are approximate.", "A shell's centre is the mean energy of the middle 80% of its filled states, over all its element's atoms, and its marks are the means around their 10% and 90% points. Its count includes its share of the bonds, so a formally empty shell has one too.", "Energies are from the Fermi level, and states are counted down to −12 eV, or −17 for B 2p. A shell may have gaps between its marks, so its centre is a mean and needn't be a level. Weight in a distant band can pull a mark far out, and the centre too.", "Densities of states are of both spins, and are converged to about 5%, except beside narrow peaks and in dips. Those at the Fermi level are averaged over about 0.1 eV, so beside a steep edge they take in its tail.", "The rest of the states lies in shells that aren't named, such as most elements' outer s, or in no orbital, as between the atoms. Most metals' empty p shells aren't projected on, so their neighbours' counts and shares take in part of that weight.", "These states are calculated without spin–orbit coupling, which would split Pt 5d."], "structure": {"cell": {"a": 13.075, "b": 2.774, "c": 6.825, "beta": 120.45}, "sites": [["Ni", "2a", 0, 0, 0], ["Ni", "4i", 0.084, 0, 0.4686], ["Pt", "4i", 0.2199, 0, 0.2716], ["Pt", "4i", 0.3945, 0, 0.1701], ["B", "4i", 0.4098, 0, 0.7329]], "relaxed_in": "r²SCAN", "starting_structure": "a calculated one from the Alexandria database"}, "values": {"filled_shells": {"Ni 3d": {"electrons_per_atom": 8.8, "centre_eV": -2.03, "lower_mark_eV": -4.7, "upper_mark_eV": -0.5}, "Pt 5d": {"electrons_per_atom": 8.9, "centre_eV": -3.53, "lower_mark_eV": -6.2, "upper_mark_eV": -0.8}, "B 2p": {"electrons_per_atom": 2.6, "centre_eV": -5.39, "lower_mark_eV": -8.0, "upper_mark_eV": -2.0}}, "states_at_the_fermi_level_per_eV_per_atom": 0.51, "mean_states_per_eV_per_atom_in_ranges_from_the_fermi_level": {"−1.5 to 0 eV": 1.35, "−0.3 to 0 eV": 0.77, "0 to 0.3 eV": 0.45, "0 to 1.5 eV": 0.39}, "shares_at_the_fermi_level_percent": {"Pt 5d": 44, "Ni 3d": 38, "B 2p": 6, "the rest": 12}, "states_at_the_fermi_level_per_eV_per_atom_of_its_element": {"Ni 3d": 0.59, "Pt 5d": 0.5, "B 2p": 0.14}}, "ground_state": {"method": "r²SCAN", "program": "our DFT code", "energy_above_hull_meV_per_atom": 110, "magnetic_order": "none"}, "notes_on_the_results": {"notes": ["Within 1.5 eV of the Fermi level the density of states, per eV and atom and averaged over about 0.1 eV, is highest (1.65) at −0.55 eV. Within 1.5 eV of the Fermi level it is lowest (0.24) at the upper end of that range."]}, "run_times": {"this_property": ["Our DFT code, r²SCAN single point with density of states (9 atoms, 14×14×14 k-mesh, 25×25×25 k-mesh for the density of states): 2.1 min on 16 vCPUs (AMD EPYC)."]}}